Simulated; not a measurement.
{"formula": "AmVSi2O7", "space_group": "C2", "property": "effective masses", "method": {"name": "r²SCAN+U without spin–orbit coupling or phonons, as the bare bands' conductivity masses, averaged over each edge's carriers at 300 K", "program": "The DFT code and BoltzTraP2 26.3.1"}, "notes": ["A carrier's mass is the harmonic mean over directions.", "The distance to the next band is the least at one k-point, among the states within 0.1 eV of the edge.", "A density-of-states mass is that of one band with both spins which would hold as many carriers.", "The moments are held in their order, which a real crystal may have lost at 300 K. Another order, even of nearly the same energy, can halve or double a heavy mass.", "These masses can depend strongly on the U, and with the same U two codes differed by a quarter in one of our tests. Real carriers in such a crystal may hop as small polarons, which are left out.", "In reality an actinide's 5f bands are much changed by spin–orbit coupling and by correlation, which are left out, so the figures for any edge that is made of them are only a rough guide.", "Coordinates of k are in the reciprocal axes of the conventional cell.", "The remaining notes are on the crystal's structure and ground state.", "Nearly all the compounds of Am from which the hull is built are copies of like elements' compounds, so a missing competing phase is likelier than usual.", "A partly filled 5f shell has several states in r²SCAN, and a calculation can end in one that is up to 0.1 eV per atom above the lowest, with another gap and another ranking of the magnetic orders. In our tests against measurement, r²SCAN bound trivalent americium too weakly, by about 0.8 eV for each Am atom, and tetravalent by 0.4. So it can make americium divalent where it really isn't.", "The ground state's moments on americium are the spins alone, without the orbital moments that spin–orbit coupling brings. In trivalent americium, the usual kind, the orbital moment cancels the spin, so americium may really have no moment.", "r²SCAN puts the filled 5f levels of americium too high and the empty ones too low, so the real gap may be much wider than r²SCAN's, as it was by 1.5 to 2 eV in our tests of three dioxides.", "With spin–orbit coupling a gap in r²SCAN+U is usually too narrow, so it needn't be nearer the real one than the gap without.", "r²SCAN+U can choose the wrong magnetic order, or give one to a crystal that really has none."], "caution": "Some of these results are doubtful; see the notes after them.", "values": {"electron_mass_mₑ": 7.5, "electron_masses_by_direction_mₑ": {"at 10° from the normal to the bc plane": 3.8, "at 10° from c": 13, "along b": 16}, "electron_density_of_states_mass_mₑ": 7.2, "effective_density_of_conduction_states_at_300_K_per_cm3": 4.9e+20, "conduction_bottom_at": "near k = (0.52, 0, 0.17)", "distance_to_the_next_conduction_band_of_its_spin_eV": 0.52, "distance_to_the_conduction_bottom_of_the_other_spin_eV": 1.85, "hole_mass_mₑ": 9.0, "hole_masses_by_direction_mₑ": {"at 24° from [101]": 6.8, "along b": 9.9, "at 3° from [10−1]": 12}, "hole_density_of_states_mass_mₑ": 6.3, "effective_density_of_valence_states_at_300_K_per_cm3": 3.9e+20, "valence_top_at": "near k = (0.53, 0, −0.23)", "distance_to_the_next_valence_band_of_its_spin_eV": 0.29, "distance_to_the_valence_top_of_the_other_spin_eV": 2.34}, "structure": {"cell": {"a": 6.766, "b": 8.506, "c": 4.642, "beta": 99.7}, "sites": [["Am", "2a", 0, 0, 0], ["V", "2a", 0, 0.6026, 0], ["Si", "4c", 0.2161, 0.2804, 0.4216], ["O", "2b", 0, 0.2137, 0.5], ["O", "4c", 0.1289, 0.7883, 0.2738], ["O", "4c", 0.1896, 0.4429, 0.2382], ["O", "4c", 0.2221, 0.6395, 0.7848]], "relaxed_in": "r²SCAN+U (U = 1 eV on V)", "starting_structure": "a guess, made by putting other elements into another crystal's structure, with its cell estimated from like compounds, by learned potentials and a fit to DFT's volumes"}, "ground_state": {"method": "r²SCAN+U", "program": "dft", "energy_above_hull_meV_per_atom": 45, "magnetic_order": "ferromagnetic"}, "notes_on_the_results": {"notes": ["The gap of these bands, 0.48 eV, is well under HSE06's, 2.87, so their edges may be other states than the real ones, or have other shapes.", "The real crystal may be a metal, without these band edges."], "on_the_method": {"known_error": "We have no test on magnets or on bands as narrow as its electrons' and holes', whose masses depend strongly on the functional and the U, and whose real carriers often hop as small polarons."}}, "run_times": {"this_property": ["r²SCAN+U single point with band energies, 5 runs (11 atoms, 384 k-points, spin-polarised): from 55 s (bands at 114 k-points) to 98 s (bands at 292 k-points) on 16 vCPUs (Intel Xeon), summing to 6.1 min.", "BoltzTraP2, band interpolation and Boltzmann transport (11 atoms, 4 bands, 366 irreducible k-points): 7 s on 4 vCPUs (AMD EPYC).", "Together these used 98 vCPU-minutes."]}}